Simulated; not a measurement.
{"formula": "VF3·2H2O", "space_group": "P2_1/c", "property": "effective masses", "method": {"name": "r²SCAN+U+rVV10 without spin–orbit coupling or phonons, as the bare bands' conductivity masses, averaged over each edge's carriers at 300 K", "program": "The DFT code and BoltzTraP2 26.3.1"}, "notes": ["A carrier's mass is the harmonic mean over directions.", "The distance to the next band is the least at one k-point, among the states within 0.1 eV of the edge.", "The moments are held in their order, which a real crystal may have lost at 300 K. Another order, even of nearly the same energy, can halve or double a heavy mass.", "Values are capped at 50 mₑ. A heavier mass is only rough, and the interpolation's noise can make it far too light.", "These masses can depend strongly on the U, and with the same U two codes differed by a quarter in one of our tests. Real carriers in such a crystal may hop as small polarons, which are left out.", "Coordinates of k are in the reciprocal axes of the conventional cell.", "The remaining notes are on the crystal's structure and ground state.", "In our tests on five chlorides and bromides, the gap in r²SCAN with a U was up to 1.5 eV too narrow. We have tested no fluoride, whose gap may be several eV too narrow.", "r²SCAN+U+rVV10 can choose the wrong magnetic order, or give one to a crystal that really has none."], "caution": "Some of these results are doubtful; see the notes after them.", "structure": {"cell": {"a": 5.398, "b": 9.81, "c": 7.161, "beta": 107.98}, "sites": [["V", "2a", 0, 0, 0], ["V", "2d", 0.5, 0, 0.5], ["O", "4e", 0.1265, 0.1634, 0.875], ["O", "4e", 0.2464, 0.6293, 0.0699], ["H", "4e", 0.2238, 0.148, 0.7812], ["H", "4e", 0.2265, 0.2318, 0.9684], ["H", "4e", 0.2464, 0.7241, 0.0246], ["H", "4e", 0.2485, 0.6326, 0.2075], ["F", "4e", 0.244, 0.6183, 0.4401], ["F", "4e", 0.2445, 0.0478, 0.2512], ["F", "4e", 0.3854, 0.1483, 0.6231]], "relaxed_in": "r²SCAN+U+rVV10 (U = 1 eV on V)", "starting_structure": "a measured one from the Crystallography Open Database"}, "values": {"electron_mass_mₑ": 39, "electron_masses_by_direction_mₑ": {"along [101]": 13, "at 16° from [10−1]": "over 50", "along b": "over 50"}, "electron_density_of_states_mass_mₑ": 22, "effective_density_of_conduction_states_at_300_K_per_cm3": 2.5e+21, "conduction_bottom_at": "Γ", "distance_to_the_next_conduction_band_of_its_spin_eV": 0.04, "hole_mass_mₑ": "over 50", "hole_masses_by_direction_mₑ": {"along b": "over 50", "at 20° from [10−1]": "over 50", "at 4° from [101]": "over 50"}, "hole_density_of_states_mass_mₑ": 21, "effective_density_of_valence_states_at_300_K_per_cm3": 2.4e+21, "valence_top_at": "zone-boundary point k = (0.5, 0.5, 0)", "distance_to_the_next_valence_band_of_its_spin_eV": 0.09}, "ground_state": {"method": "r²SCAN+U+rVV10", "program": "dft", "energy_above_hull_meV_per_atom": 0, "magnetic_order": "antiferromagnetic"}, "notes_on_the_results": {"notes": ["Electrons, whose edge lies at Γ: 13.4 mₑ along [101], 380 at 16° from [10−1] and 41000 along b, with a harmonic mean of 38.8. Their density-of-states mass, with all bands and valleys, is 21.7 mₑ. At the edge's own wavevector, the next band of its spin lies 0.04 eV higher. Among the states within 0.1 eV of the edge, that vertical distance is no smaller.", "Holes, whose edge lies at the zone-boundary point k = (0.5, 0.5, 0): 63 mₑ along b, 180 at 20° from [10−1] and 280 at 4° from [101], with a harmonic mean of 120. Their density-of-states mass, with all bands and valleys, is 20.9 mₑ. At the edge's own wavevector, the next band of its spin lies 0.14 eV lower. Among the states within 0.1 eV of the edge, that vertical distance falls to about 0.09 eV.", "HSE06 puts the valence top at zone-boundary point k = (0, 0, 0.5), so the holes' masses may differ from these.", "The gap of these bands, 1.76 eV, is well under HSE06's, 3.59, but HSE06 can overstate the gaps of such compounds, so either may be the nearer.", "The remaining notes are on the crystal's structure and ground state.", "Its volume ends 5% smaller than in the measured structure from which it began. The calculation leaves out thermal and zero-point expansion."], "on_the_method": {"known_error": "We have no test on magnets or on bands as narrow as its electrons' and holes', whose masses depend strongly on the functional and the U, and whose real carriers often hop as small polarons."}}, "run_times": {"this_property": ["r²SCAN+U+rVV10 single point with band energies, 4 runs (40 atoms, 108 k-points, spin-polarised): from 44 s (bands at 74 k-points) to 1.7 min (bands at 320 k-points) on 16 vCPUs (AMD EPYC), summing to 4.7 min.", "BoltzTraP2, band interpolation and Boltzmann transport (40 atoms, 12 bands, 133 irreducible k-points): 6 s on 4 vCPUs (Intel Xeon).", "Together these used 75 vCPU-minutes."]}}